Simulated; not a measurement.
{"formula": "PdAl", "space_group": "Pm-3m", "property": "relaxed structure and ground state", "method": {"name": "LAK", "program": "VASP 6.6.1", "in_general": "The crystal is relaxed with density functional theory in VASP, a plane-wave PAW code, using LAK, a meta-GGA functional, with spin. DFT starts from a learned potential's guess (PET-MAD or PET-OMat) where that lies near the starting structure, and from the starting structure too where the guess goes far. A few collinear magnetic orders are tried wherever a moment survives, and the relaxation keeps the starting symmetry unless such an order lowers it. All this is at 0 K, for perfectly ordered crystals, without zero-point energy, spin–orbit coupling, a Hubbard U or long-range dispersion forces. VASP gives the energies, forces and stresses, and our own optimiser moves the atoms and the cell, with the stress corrected for the finite cutoff."}, "structure": {"cell": {"a": 3.088}, "sites": [["Pd", "1a", 0, 0, 0], ["Al", "1b", 0.5, 0.5, 0.5]], "relaxed_in": "LAK", "starting_structure": "a calculated one from the Materials Project", "before_relaxation": {"space_group": "Pm-3m", "cell": {"a": 3.051}, "sites": [["Pd", "1a", 0, 0, 0], ["Al", "1b", 0.5, 0.5, 0.5]]}}, "values": {"volume_Å3_per_atom": 14.72, "density_g_per_cm3": 7.52, "formation_energy_eV_per_atom": -0.749, "band_gap_eV": 0.0, "magnetic_order": "none"}, "notes_on_the_results": {"notes": ["Relaxed PdAl: space group Pm-3m, 2 atoms in the primitive cell, 14.72 Å³ per atom, 7.52 g/cm³", "Neighbours: Pd has 8 Al at 2.67 Å and 6 Pd at 3.09 Å. Al has 8 Pd at 2.67 Å and 6 Al at 3.09 Å.", "Formation energy: −0.749 eV per atom, from fcc Pd (space group Fm-3m, ferromagnetic in LAK, unlike the real metal) and fcc Al (space group Fm-3m).", "Magnetism: no moments. No lower state came from starting with parallel spins.", "Band gap (LAK): none, so it is a metal. The density of states at the Fermi level, averaged over about 0.1 eV, is 0.30 per eV per atom."]}, "run_times": {"this_calculation": ["VASP, LAK single point, 3 runs (2 atoms, light settings): from 20 s (1,372 k-points) to 31 s (1,372 k-points, spin-polarised) on 4 vCPUs (AMD EPYC), summing to 73 s.", "The learned potential PET-OMat, finite-difference Hessian to precondition DFT's relaxation, 2 runs (2 atoms): 8 s each on 4 vCPUs (AMD EPYC).", "VASP, LAK relaxation, 2 runs (2 atoms, 3 steps): 66 s (13×13×13 k-mesh) and 83 s (3,456 k-points) on 4 vCPUs (AMD EPYC).", "VASP, LAK single point with band energies (2 atoms, 1,458 k-points, bands at 140 k-points): 43 s on 4 vCPUs (AMD EPYC).", "Together these used 19 vCPU-minutes."]}}